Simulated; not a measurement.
{"formula": "ZnO2", "space_group": "Pa-3", "property": "Bader charges", "method": {"name": "r²SCAN, with Bader's analysis of the density", "program": "our DFT code", "known_error": "In our tests on over 100 crystals, our DFT code's and VASP's mean charges of an element differed by 0.01 e in the median, and by about 0.3 e at most, in perchlorates, where our DFT code's match a calculation with all the electrons."}, "notes": ["A Bader charge is not an oxidation state: in a salt it's usually smaller, and in an alloy it also counts how the atoms share the space.", "Our own script averages the atoms' charges, and gives any maximum of the density on a bond between two like atoms of a non-metal or metalloid to those atoms.", "The remaining notes are on the crystal's structure and ground state.", "The gap in r²SCAN is typically 20 to 30% too narrow, by our tests."], "caution": "The crystal's structure or ground state is in some doubt; see the notes after the results.", "values": {"mean_charges_e": {"Zn": 1.39, "O": -0.7}, "mean_basin_volumes_Å3": {"Zn": 8.7, "O": 10.1}}, "structure": {"cell": {"a": 4.873}, "sites": [["Zn", "4a", 0, 0, 0], ["O", "8c", 0.4122, 0.4122, 0.4122]], "relaxed_in": "r²SCAN", "starting_structure": "a calculated one from the Materials Project"}, "ground_state": {"method": "r²SCAN", "program": "our DFT code", "energy_above_hull_meV_per_atom": 213, "magnetic_order": "none"}, "notes_on_the_results": {"notes": ["The remaining notes are on the crystal's structure and ground state.", "Learned potentials relaxed some other structures of this formula and put them higher, and DFT didn't calculate them, so one may still be lower."]}, "run_times": {"this_property": ["Our DFT code, r²SCAN single point with Bader charges (12 atoms, 432 k-points): 6 s on 4 vCPUs (AMD EPYC)."]}}